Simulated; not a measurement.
{"formula": "C12H8N2O4S2", "space_group": "C2/c", "property": "band gap", "method": {"name": "HSE06, without phonons or spin–orbit coupling, but for the values that name the coupling", "program": "dft", "known_error": ""}, "notes": ["HSE06's band edges were sought on its k-mesh, at points where the ground state's bands lie at or near their edges, and where its own levels pointed to a narrower gap. So a place that symmetry doesn't fix is usually taken from those bands, and is only rough.", "Coordinates of k are in the reciprocal axes of the conventional cell."], "structure": {"cell": {"a": 6.886, "b": 14.145, "c": 12.565, "beta": 93.81}, "sites": [["C", "8f", 0.0045, 0.2261, 0.0091], ["C", "8f", 0.0348, 0.2188, 0.6014], ["C", "8f", 0.0655, 0.158, 0.4246], ["C", "8f", 0.1462, 0.144, 0.645], ["C", "8f", 0.1739, 0.0834, 0.4693], ["C", "8f", 0.2154, 0.0755, 0.5787], ["H", "8f", 0.0371, 0.1619, 0.3391], ["H", "8f", 0.0865, 0.2856, 0.0428], ["H", "8f", 0.1792, 0.1384, 0.7302], ["H", "8f", 0.2001, 0.4833, 0.3885], ["O", "8f", 0.1791, 0.4404, 0.0607], ["O", "8f", 0.2239, 0.0251, 0.3022], ["N", "8f", 0.2444, 0.0117, 0.399], ["S", "8f", 0.0747, 0.3065, 0.8224]], "relaxed_in": "r²SCAN+rVV10", "starting_structure": "a measured one from the Crystallography Open Database"}, "values": {"band_gap_eV": 3.14, "gap_type": "indirect, but nearly direct", "valence_top_at": "near k = (0.36, 0, −0.08)", "conduction_bottom_at": "Γ", "least_direct_gap_eV": 3.16, "least_direct_gap_at": "Γ", "band_gap_with_spin_orbit_eV": 3.14}, "ground_state": {"method": "r²SCAN+rVV10", "program": "dft", "energy_above_hull_meV_per_atom": 454, "band_gap_eV": 2.37, "magnetic_order": "none"}, "notes_on_the_results": {"notes": ["Spin–orbit coupling doesn't change the gap in r²SCAN on this structure, and so is taken not to change HSE06's."]}, "run_times": {"this_property": ["HSE06 single point with band energies (56 atoms, 24 k-points, bands at 7 k-points): 66 s on 32 vCPUs (Intel Xeon).", "r²SCAN single point, 2 runs (56 atoms): 12 s (16 k-points) and 16 s (75 k-points) on 16 vCPUs.", "r²SCAN single point with band energies, 2 runs (56 atoms, 16 k-points): 16 s (bands at 49 k-points) and 28 s (bands at 46 k-points) on 16 vCPUs.", "r²SCAN+SOC single point with band energies (56 atoms, 16 k-points, with a search for the band edges over many further k-points): 24 s on 16 vCPUs (AMD EPYC).", "Together these used 61 vCPU-minutes.", "Of these, the runs added for a study of the band edges with spin–orbit coupling (methods run: r²SCAN, r²SCAN+SOC) used 26 vCPU-minutes.", "A calculation may also rest on runs that weren't added for it."]}}